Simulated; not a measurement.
{"formula": "CaLa2Pt", "space_group": "R3m", "property": "optical response and colour of a metal", "method": {"name": "r²SCAN", "program": "dft", "known_error": "In our tests on 21 metals, its reflectance near 633 nm missed the measured one by 4 percentage points in the median, but by 19 to 28 in copper, TiN and AuAl₂, and in an earlier test by 38 in VN."}, "notes": ["The spectrum is that of independent particles, without local fields or spin–orbit coupling. The free electrons' damping isn't calculated, but taken as 0.1 eV. The transitions between bands are smeared by 0.1 eV, and their lifetimes, which would smooth peaks and dips, are left out.", "A reflectance is a flat surface's at normal incidence, and the colour is that of its mirror reflection in daylight. They and ε are means over polarisations. The film is free-standing and has that mean ε, and the sunlight is AM1.5G. The sphere is far smaller than the wavelength, and a value for a range is a mean over photon energy.", "These are the figures of the magnetic order that is given, and can change much with that order. The plasma energy and colour can be far off if the moments are false. r²SCAN misplaces the f levels of La, so the transitions from or to them are unreliable.", "The lowest plasmon is taken as the first energy at which ε₁ rises through zero with an ε₂ under 2, or under 5 if that zero is sharp. The strongest peak of energy loss can lie far higher. Over 8 eV ε₁ often grazes zero, so the plasmon can be many eV wide, and another zero could have counted. Its energy hasn't been tested against measurement.", "The remaining notes are on the crystal's structure and ground state.", "r²SCAN can give a metal moments that are too large, or that the real one lacks, and can choose the wrong order."], "caution": "The crystal's structure or ground state is in some doubt; see the notes after the results.", "structure": {"cell": {"a": 4.186, "c": 30.01}, "sites": [["Ca", "3a", 0, 0, 0], ["La", "3a", 0, 0, 0.2224], ["La", "3a", 0, 0, 0.4459], ["Pt", "3a", 0, 0, 0.8347]], "relaxed_in": "r²SCAN", "starting_structure": "a calculated one from the Alexandria database"}, "values": {"unscreened_plasma_energy_of_free_electrons_eV": 1.69, "least_unscreened_plasma_energy_over_polarisations_eV": 1.38, "polarisation_of_plasmon_and_onset": "across c", "lowest_plasmon_eV": 10.65, "interband_onset_eV": null, "reflectance_percent": {"450 nm": 48, "550 nm": 55, "633 nm": 58, "650 nm": 59}, "permittivity_at_633_nm": {"ε1": -6.2, "ε2": 11}, "interband_ε2": {"0.5 eV": 93, "0.75 eV": 41, "1 eV": 35, "1.25 eV": 26, "1.5 eV": 18, "2 eV": 11, "3 eV": 4.2, "5 eV": 6.6}, "plasmonic_quality_−ε1/ε2_at_633_nm": 0.55, "colour_CIELAB": {"L*": 79, "a*": -1, "b*": 7, "C*": 7}, "sunlight_absorbed_by_an_opaque_piece_percent": 41, "daylight_through_a_10_nm_film_percent": 42, "width_of_hyperbolic_range_eV": 0.0, "absorption_of_a_small_sphere_in_water_um2_per_um3": {"400 to 700 nm": 38, "700 to 1350 nm": 6.7}, "mean_interband_ε2_from_800_to_2500_nm": 37}, "ground_state": {"method": "r²SCAN", "program": "dft", "energy_above_hull_meV_per_atom": 86, "magnetic_order": "ferrimagnetic", "kind_of_order_is_decided_in_this_method": false}, "notes_on_the_results": {"notes": ["The free electrons' plasma energy is 1.69 eV (1.8 across c and 1.4 along c). The plasmon is given for light polarised across c, where the crystal conducts best. That polarisation's ε₁ first rises through zero at 3.46 eV, but with an ε₂ of 3.3 that is too damped to count as a plasmon. With such a loss a zero counts only if its width is under a fifth of its energy, and this one's width is 0.87 eV. The lowest zero that is sharp, or has little loss, is the plasmon at 10.65 eV.", "Up to 8 eV, the mean ε₂ of the transitions between bands has a local peak of 7.7 at 4.1 eV. For light polarised across c, the ε₂ of the transitions between bands is already over 1 at 0.3 eV, the lowest energy that is looked at, so no onset is given. A clear window, in which it stays under 1 just above the plasmon, is looked for only where the plasmon lies under 5 eV.", "At 633 nm, depending on the polarisation, it reflects 60% across c and 54% along c, a contrast of 6 points.", "Between 0.5 and 5 eV, a small sphere of it in water absorbs with its most prominent peak at 2.95 eV, where its cross-section for each volume is 62 μm² per μm³ and ε is −2.0 + 4.5i for the polarisation that absorbs most. By 5 eV that cross-section has risen further, to 77. The sphere's plasmon needs ε₁ near −3.5 and a small ε₂.", "From 3.22 eV to 3.45 eV, ε₁ is negative for one polarisation and positive for another, and that is the widest of several such stretches. But to count as hyperbolic it has to be larger in size than ε₂ in both, and no such range is 0.05 eV wide. Within that stretch it comes nearest at 3.32 eV, where ε is −0.55 + 4.1i across c and 0.44 + 3.2i along c.", "The remaining notes are on the crystal's structure and ground state.", "The magnetic order is undecided, since the lowest states are too close to rank with confidence."]}, "run_times": {"this_property": ["r²SCAN single point with independent-particle optics (4 atoms, 1,936 k-points, 968-point k-mesh for the optics, 101 bands, k·p interpolation between the k-points, spin-polarised): 2.5 min on 16 vCPUs (Intel Xeon)."]}}